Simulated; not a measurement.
{"formula": "K4AgU3S8", "space_group": "R-3m", "property": "orbital make-up of the electronic states", "method": {"name": "r²SCAN+rVV10, with Löwdin's projections of the states", "program": "our DFT code", "known_error": "In our tests on 61 crystals, our DFT code and VASP agreed within 0.05 eV on a centre and 1 point on a share nine times in ten, but another choice of orbitals often changes a share by 10 to 60% of itself, and typically moves a centre by 0.1 eV, or by 0.3 for an early metal's d and 0.7 for a metal's p."}, "notes": ["Our DFT code projects the states on free atoms' orbitals, made orthogonal by Löwdin's method, and our own script averages over energy, so counts and shares are approximate.", "A shell's centre is the mean energy of the middle 80% of its filled states, over all its element's atoms, and its marks are the means around their 10% and 90% points. Its count includes its share of the bonds, so a formally empty shell has one too.", "Energies are from the Fermi level, and states are counted down to −12 eV, or −17 for K 3p, U 6d and S 3p. A shell may have gaps between its marks, so its centre is a mean and needn't be a level. Weight in a distant band can pull a mark far out, and the centre too.", "In reality the 5f states of U are much changed by spin–orbit coupling and by correlation, which are left out, so their figures are only a rough guide.", "Densities of states are of both spins, and are converged to about 5%, except beside narrow peaks and in dips. Those at the Fermi level are averaged over about 0.1 eV, so beside a steep edge they take in its tail.", "The empty d shell of K isn't projected on, though those of Ca, Sr and Ba are. So the other atoms' figures take in part of that weight, and can read up to about a fifth higher than they would beside one of those three.", "The rest of the states lies in shells that aren't named, such as most elements' outer s, or in no orbital, as between the atoms. Most metals' empty p shells aren't projected on, so their neighbours' counts and shares take in part of that weight.", "The d shell of U is wide enough to take in part of the neighbours' states, so its weight in the filled states and at the Fermi level can be too high.", "The remaining notes are on the crystal's structure and ground state.", "A partly filled 5f shell has several states in r²SCAN, and a calculation can end in one that is up to 0.1 eV per atom above the lowest, with another gap and another ranking of the magnetic orders.", "The ground state's moments on uranium are the spins alone, without the orbital moments that spin–orbit coupling brings. The real moments on uranium, and their order, may be quite different, or they may vanish.", "r²SCAN puts the filled 5f levels of uranium too high and the empty ones too low, which can close a gap, and then makes its magnetic order unreliable.", "r²SCAN+rVV10 can give a metal moments that are too large, or that the real one lacks, and can choose the wrong order."], "caution": "The crystal's structure or ground state is in some doubt; see the notes after the results.", "structure": {"cell": {"a": 8.124, "c": 21.749}, "sites": [["K", "3a", 0, 0, 0], ["K", "9e", 0.5, 0, 0], ["Ag", "3b", 0, 0, 0.5], ["U", "9d", 0.5, 0, 0.5], ["S", "6c", 0, 0, 0.2355], ["S", "18h", 0.16, 0.84, 0.0984]], "relaxed_in": "r²SCAN+rVV10", "starting_structure": "a calculated one from the Alexandria database"}, "values": {"filled_shells": {"K 3p": {"electrons_per_atom": 6.0, "centre_eV": -14.63, "lower_mark_eV": -14.9, "upper_mark_eV": -14.1}, "Ag 4d": {"electrons_per_atom": 9.9, "centre_eV": -3.67, "lower_mark_eV": -4.4, "upper_mark_eV": -1.9}, "U 6d": {"electrons_per_atom": 2.3, "centre_eV": null, "lower_mark_eV": null, "upper_mark_eV": -2.5}, "U 5f": {"electrons_per_atom": 2.9, "centre_eV": -0.95, "lower_mark_eV": -3.0, "upper_mark_eV": -0.3}, "S 3p": {"electrons_per_atom": 4.7, "centre_eV": -3.39, "lower_mark_eV": -4.6, "upper_mark_eV": -2.2}}, "states_at_the_fermi_level_per_eV_per_atom": 0.24, "mean_states_per_eV_per_atom_in_ranges_from_the_fermi_level": {"−1.5 to 0 eV": 0.39, "−0.3 to 0 eV": 0.25, "0 to 0.3 eV": 0.21, "0 to 1.5 eV": 0.58}, "shares_at_the_fermi_level_percent": {"U 5f": 73, "U 6d": 14, "S 3p": 9, "the rest": 4}, "states_at_the_fermi_level_per_eV_per_atom_of_its_element": {"Ag 4d": 0.007, "U 6d": 0.18, "U 5f": 0.94, "S 3p": 0.045}}, "ground_state": {"method": "r²SCAN+rVV10", "program": "our DFT code", "energy_above_hull_meV_per_atom": 44, "magnetic_order": "ferromagnetic", "kind_of_order_is_decided_in_this_method": false}, "notes_on_the_results": {"notes": ["Part of U 6d lies far down, among the s bands, which pull its lower mark down to −13.1 eV, and can pull its centre too, which comes out at −5.26 eV, so neither is given as a value.", "Within 1.5 eV of the Fermi level the density of states, per eV and atom and averaged over about 0.1 eV, is highest (2.35) at the upper end of that range. Unaveraged, it is under 0.002, as in a gap or a very light band, from about −1.17 to −0.82 eV.", "The remaining notes are on the crystal's structure and ground state.", "The magnetic order is undecided, since the lowest states are too close to rank with confidence."]}, "run_times": {"this_property": ["Our DFT code, r²SCAN+rVV10 single point with density of states (16 atoms, 6×6×6 k-mesh, 10×10×10 k-mesh for the density of states, spin-polarised): 2.4 min on 16 vCPUs (Intel Xeon)."]}}